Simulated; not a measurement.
{"series": "Loss of L from InF3L as a neutral molecule, in the gas", "what_changes": "the ligand L", "about": "These values are gathered from the members' own records, and the series may have further members that aren't given here. A pair of members is compared in the methods that have both. The methods disagree on it if two put it in opposite orders, each by more than any stated margin, and it's otherwise too close to tell if one is within that margin. Signs are counted likewise. A percentage is null where the mean size is within the margin. Agreement between methods doesn't show that they're right.", "quantities": [{"quantity": "the reaction's enthalpy at 298 K, in kJ/mol", "methods_and_checks": ["Single points, in Gaussian bases, on PBE0-D3(BJ) structures, with shared vibrational and spin–orbit terms. CCSD(T) is in a triple-zeta basis, with MP2's correction to quadruple zeta. A member may never have been made. The check that follows covers only the members that are marked as within it. On 25 measured binding enthalpies of neutral ligands (mostly CO on transition metals, and amines and ethers on group 13), ωB97M-V is off by a mean of 13 kJ/mol (12%), and misses the marks that were set beforehand."], "members": [{"member": "InF3(C2H4) (L = C2H4, ethylene)", "note": "It's within the check.", "ωB97M-V": 72.5, "PBE0-D3(BJ)": 71.0, "r²SCAN-D4": 75.0, "ωB97M(2)": 72.7, "CCSD(T)": 71.2}, {"member": "InF3(CO) (L = CO, carbonyl)", "note": "It's within the check.", "ωB97M-V": 44.0, "PBE0-D3(BJ)": 45.6, "r²SCAN-D4": 48.0, "ωB97M(2)": 47.2, "CCSD(T)": 45.7}, {"member": "InF3(PH3) (L = PH3, phosphine)", "note": "It's within the check.", "ωB97M-V": 80.4, "PBE0-D3(BJ)": 85.3, "r²SCAN-D4": 85.3, "ωB97M(2)": 83.4, "CCSD(T)": 82.3}, {"member": "InF3(PMe3) (L = PMe3, trimethylphosphine)", "note": "It's within the check.", "ωB97M-V": 151.5, "PBE0-D3(BJ)": 160.4, "r²SCAN-D4": 158.6, "ωB97M(2)": 153.9, "CCSD(T)": 152.0}, {"member": "InF3(NH3) (L = NH3, ammine)", "note": "It's within the check.", "ωB97M-V": 138.0, "PBE0-D3(BJ)": 137.0, "r²SCAN-D4": 139.2, "ωB97M(2)": 139.4, "CCSD(T)": 139.3}, {"member": "InF3(NH2Me) (L = NH2Me, methylamine)", "note": "It's within the check.", "ωB97M-V": 150.7, "PBE0-D3(BJ)": 148.6, "r²SCAN-D4": 151.6, "ωB97M(2)": 152.9, "CCSD(T)": 153.9}, {"member": "InF3(NHMe2) (L = NHMe2, dimethylamine)", "note": "It's within the check.", "ωB97M-V": 158.8, "PBE0-D3(BJ)": 154.7, "r²SCAN-D4": 158.8, "ωB97M(2)": 162.1, "CCSD(T)": 164.4}, {"member": "InF3(NMe3) (L = NMe3, trimethylamine)", "note": "It's within the check.", "ωB97M-V": 163.5, "PBE0-D3(BJ)": 157.1, "r²SCAN-D4": 162.3, "ωB97M(2)": 167.4, "CCSD(T)": 170.6}, {"member": "InF3(py) (L = py, pyridine)", "note": "It's within the check.", "ωB97M-V": 152.4, "PBE0-D3(BJ)": 149.9, "r²SCAN-D4": 152.7, "ωB97M(2)": 155.4, "CCSD(T)": 156.2}, {"member": "InF3(NCMe) (L = NCMe, acetonitrile)", "note": "It's within the check. ", "ωB97M-V": 105.8, "PBE0-D3(BJ)": 104.0, "r²SCAN-D4": 106.6, "ωB97M(2)": 107.1, "CCSD(T)": 107.5}, {"member": "InF3(OH2) (L = OH2, aqua)", "note": "It's within the check.", "ωB97M-V": 95.7, "PBE0-D3(BJ)": 91.8, "r²SCAN-D4": 97.9, "ωB97M(2)": 95.5, "CCSD(T)": 95.0}, {"member": "InF3(OMe2) (L = OMe2, dimethyl ether)", "note": "It's within the check.", "ωB97M-V": 113.7, "PBE0-D3(BJ)": 106.4, "r²SCAN-D4": 112.2, "ωB97M(2)": 115.7, "CCSD(T)": 117.8}, {"member": "InF3(thf) (L = thf, tetrahydrofuran)", "note": "It's within the check.", "ωB97M-V": 126.8, "PBE0-D3(BJ)": 120.0, "r²SCAN-D4": 125.3, "ωB97M(2)": 128.7, "CCSD(T)": 130.7}, {"member": "InF3(SMe2) (L = SMe2, dimethyl sulfide)", "note": "It's within the check.", "ωB97M-V": 123.7, "PBE0-D3(BJ)": 125.5, "r²SCAN-D4": 129.4, "ωB97M(2)": 125.1, "CCSD(T)": 124.3}], "agreement": {"margin": 4.0, "all methods": {"on_each_member's_sign": {"agree": 14, "disagree": 0}, "on_each_pair's_order": {"agree": 83, "disagree": 3, "too_close_to_tell": 5}}, "PBE0-D3(BJ) against ωB97M-V": {"on_each_member's_sign": {"agree": 14, "disagree": 0}, "on_each_pair's_order": {"agree": 83, "disagree": 1, "too_close_to_tell": 7}, "mean_difference": -1.44, "mean_absolute_difference_as_percent_of_the_mean_size": 3.3, "mean_absolute_difference_in_changes_between_members_as_percent_of_their_mean_size": 12.3}, "r²SCAN-D4 against ωB97M-V": {"on_each_member's_sign": {"agree": 14, "disagree": 0}, "on_each_pair's_order": {"agree": 84, "disagree": 0, "too_close_to_tell": 7}, "mean_difference": 1.81, "mean_absolute_difference_as_percent_of_the_mean_size": 2.0, "mean_absolute_difference_in_changes_between_members_as_percent_of_their_mean_size": 7.5}, "ωB97M(2) against ωB97M-V": {"on_each_member's_sign": {"agree": 14, "disagree": 0}, "on_each_pair's_order": {"agree": 87, "disagree": 0, "too_close_to_tell": 4}, "mean_difference": 2.07, "mean_absolute_difference_as_percent_of_the_mean_size": 1.8, "mean_absolute_difference_in_changes_between_members_as_percent_of_their_mean_size": 3.3}, "CCSD(T) against ωB97M-V": {"on_each_member's_sign": {"agree": 14, "disagree": 0}, "on_each_pair's_order": {"agree": 87, "disagree": 0, "too_close_to_tell": 4}, "mean_difference": 2.39, "mean_absolute_difference_as_percent_of_the_mean_size": 2.2, "mean_absolute_difference_in_changes_between_members_as_percent_of_their_mean_size": 6.5}}}, {"quantity": "the length of the bond that breaks, in Å", "methods_and_checks": ["Relaxed in PBE0-D3(BJ), in the DFT code. On 33 measured gas-phase bond lengths, PBE0-D3(BJ) is off by a mean of 0.009 Å (0.5%), and passes the marks that were set beforehand."], "members": [{"member": "InF3(CO) (L = CO, carbonyl)", "PBE0-D3(BJ)": 2.51}, {"member": "InF3(PH3) (L = PH3, phosphine)", "PBE0-D3(BJ)": 2.682}, {"member": "InF3(PMe3) (L = PMe3, trimethylphosphine)", "PBE0-D3(BJ)": 2.586}, {"member": "InF3(NH3) (L = NH3, ammine)", "PBE0-D3(BJ)": 2.264}, {"member": "InF3(NH2Me) (L = NH2Me, methylamine)", "PBE0-D3(BJ)": 2.256}, {"member": "InF3(NHMe2) (L = NHMe2, dimethylamine)", "PBE0-D3(BJ)": 2.251}, {"member": "InF3(NMe3) (L = NMe3, trimethylamine)", "PBE0-D3(BJ)": 2.253}, {"member": "InF3(py) (L = py, pyridine)", "PBE0-D3(BJ)": 2.232}, {"member": "InF3(NCMe) (L = NCMe, acetonitrile)", "PBE0-D3(BJ)": 2.263}, {"member": "InF3(OH2) (L = OH2, aqua)", "PBE0-D3(BJ)": 2.261}, {"member": "InF3(OMe2) (L = OMe2, dimethyl ether)", "PBE0-D3(BJ)": 2.218}, {"member": "InF3(thf) (L = thf, tetrahydrofuran)", "PBE0-D3(BJ)": 2.2}, {"member": "InF3(SMe2) (L = SMe2, dimethyl sulfide)", "PBE0-D3(BJ)": 2.594}]}]}